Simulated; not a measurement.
{"material": "amorphous SiO₂/largely crystalline HfO₂ with an oxide layer of 50% B and 50% In", "family": "dipole layers between amorphous silica and largely crystalline hafnia", "design": {"dopant": "B", "codopant": "In", "share": 50}, "added_cations_1e14_per_cm2": {"B": 3.63, "In": 3.63}, "method": "Learned potentials made this structure. NEP89 quenched the two films, and PET-MAD relaxed them, and then, with every mass set to 25 u, melted the middle of the stack at 5000 K, held it at 3200 K for 4.5 ps, cooled it to 1400 K in 9 ps and then to 100 K, and relaxed it. r²SCAN at 500 eV (PAW, Γ point, dipole correction) then relaxed it for up to 12 steps, towards 0.12 eV/Å. Atoms tagged 0 stayed where the potentials put them, and those tagged 2 moved as one body. The undoped stacks' and crystalline oxides' values were calculated beforehand in the DFT code, with the same PAW files. A threshold shift is the vacuum step of a blank, which is the same stack with a layer of HfO₂, less this stack's.", "check_against_measurements": "This method missed its check: for six elements, differences between mean shifts were 0.32 V off, where 0.25 was allowed and predicting no change gives 0.44. That supports a large change's direction, and not its size. The other quantities are unchecked. No measured shift was compared for B. No measured shift was compared for In.", "limits": "There is no silicon channel, gate metal or fixed charge, and the layer was put at the interface by hand. The potentials have no explicit long-range electrostatics. PET-MAD's energies favour large dipoles more than r²SCAN's do, so it probably exaggerates differences between layers. The slab's free faces can set its gap. The melt's height is fixed by an assumed volume for each oxide, which the added thickness mostly repeats.", "note": "This is one small glass. Its step scatters from glass to glass by 0.6 to 1.2 V, depending on the layer, so only the mean of many is a prediction. A state's shares are as the DFT code divides it among the atoms, and another division would give other shares.", "zero_of_the_shifts": "The blank only adds HfO₂ to HfO₂, which should shift nothing, yet its vacuum step lies 0.26 ± 0.05 V from that of the stack with no layer, for an unknown cause. So the zero of these shifts is unsure by about that much, and those from the blank were mostly more negative than the measured ones. This layer's mean shift is negative from the blank and positive from the stack with no layer, so the calculation doesn't show which way it moves a threshold.", "threshold_shift_of_all_cells_V": {"mean": -0.071, "standard_error": 0.074, "cells": 126, "mean_from_the_stack_with_no_layer": 0.189}, "r2SCAN": {"vacuum_step_hafnia_less_silica_eV": -1.681, "slab_gap_eV": 3.227, "highest_filled_state_shares": {"O": 0.95, "Si": 0.0, "Hf": 0.05, "B": 0.0, "In": 0.0}, "lowest_empty_state_shares": {"O": 0.52, "Si": 0.01, "Hf": 0.03, "B": 0.01, "In": 0.43}, "threshold_shift_V": 0.219, "largest_force_left_eV_per_angstrom": 0.131, "dopants": {"B": {"effective_coordination_number": 2.99, "oxygen_bond_angstrom": 1.371, "share_of_its_oxygens_on_Si": 0.42, "share_of_its_oxygens_on_Hf": 0.5}, "In": {"effective_coordination_number": 4.02, "oxygen_bond_angstrom": 2.077, "share_of_its_oxygens_on_Si": 0.23, "share_of_its_oxygens_on_Hf": 0.69}}, "Si_O_Si_bridges": 42, "oxygens_on_one_Si": 12, "O_O_bonds": 0}, "structure_from_the_learned_potentials": {"cell_angstrom": [10.5, 10.5, 29.0], "elements": "O Si O O O O O O O O O O O Si Si Si O O Si Si O O O O Si Si O Si Si O Si O Si O O O O Si O Si Si O O O Si O O O O O Si O O O O O O O Si O Si O Si O O Si Si Si Si O O O Hf O O Hf Hf O O O O O O O O O O O O Hf O O O Hf O Hf O O O O O O Hf O Hf O O Hf Hf Hf O O Hf O O O Hf Hf O O O O Hf O Hf Hf O Hf O Hf O Hf O O Hf Hf O O O Hf O O O Hf B B O O In In O O B O O O In O O In B O O O", "tags": "01100111000100001100110111110001100100111000001010010110000111100011001111121122222111212221111211212221112211212222112211212122112221122211121211111111111111111111", "positions_angstrom": [[9.02, 7.674, 6.143], [5.641, 10.016, 11.083], [2.524, 8.656, 12.421], [6.569, 7.898, 8.752], [5.704, 0.952, 7.794], [3.154, 0.555, 12.777], [4.103, 10.038, 10.566], [2.694, 1.904, 9.417], [7.184, 9.766, 6.205], [5.627, 4.313, 5.576], [6.888, 3.154, 7.461], [0.153, 2.664, 13.568], [9.786, 10.264, 6.102], [10.114, 6.482, 6.481], [3.222, 9.884, 6.423], [6.782, 3.162, 5.833], [5.62, 8.503, 11.737], [7.761, 6.398, 15.414], [4.653, 4.762, 6.842], [9.652, 3.538, 6.117], [5.865, 6.116, 10.529], [0.968, 6.538, 10.669], [3.261, 10.345, 7.975], [5.921, 2.618, 9.837], [4.927, 7.033, 11.467], [2.348, 6.245, 9.858], [1.694, 10.195, 10.426], [9.159, 7.996, 12.043], [9.175, 4.836, 8.739], [6.327, 1.685, 5.342], [5.993, 0.391, 6.27], [6.851, 10.095, 10.021], [3.544, 0.972, 14.31], [0.166, 2.249, 5.976], [3.303, 5.57, 6.418], [0.676, 4.657, 12.482], [5.41, 5.811, 7.808], [2.508, 6.942, 6.835], [5.775, 0.916, 11.902], [5.525, 2.488, 11.417], [7.707, 8.874, 9.403], [2.224, 7.022, 8.427], [3.272, 8.268, 6.342], [9.987, 6.098, 8.073], [8.67, 9.215, 6.633], [1.891, 0.118, 5.801], [8.642, 8.255, 10.554], [4.352, 3.371, 7.679], [3.976, 3.009, 11.431], [10.084, 5.055, 5.67], [0.534, 0.724, 6.505], [9.809, 4.528, 10.203], [1.067, 7.062, 6.123], [1.408, 2.663, 11.511], [9.298, 6.377, 12.145], [8.748, 9.251, 8.255], [8.274, 3.358, 5.261], [9.363, 3.619, 7.7], [5.638, 2.512, 8.267], [3.532, 7.025, 10.628], [5.724, 10.405, 16.247], [4.768, 6.294, 12.878], [10.412, 5.506, 11.348], [4.597, 10.316, 5.702], [0.81, 0.624, 8.134], [6.348, 6.304, 9.008], [2.64, 3.079, 10.521], [2.829, 10.027, 11.583], [2.168, 0.381, 9.024], [7.698, 5.417, 9.003], [6.86, 9.243, 15.865], [2.526, 4.603, 9.868], [9.478, 2.634, 15.153], [2.611, 1.304, 17.282], [3.946, 8.446, 20.045], [1.841, 0.719, 23.306], [10.081, 1.906, 18.391], [10.45, 5.647, 19.272], [3.59, 7.118, 23.738], [3.59, 9.925, 23.679], [7.089, 9.927, 23.686], [7.092, 1.868, 23.737], [3.591, 4.676, 23.684], [7.47, 3.5, 19.9], [8.518, 8.166, 18.043], [3.384, 0.518, 19.634], [8.831, 4.722, 21.73], [8.793, 0.867, 14.787], [8.84, 7.444, 21.923], [8.84, 0.722, 23.309], [5.339, 9.97, 21.725], [5.146, 9.778, 17.63], [5.236, 6.747, 17.824], [6.935, 2.694, 18.053], [0.116, 8.626, 20.139], [1.841, 5.97, 23.311], [6.978, 9.11, 20.078], [0.214, 0.051, 18.559], [8.83, 9.971, 21.724], [4.64, 5.146, 15.365], [7.088, 4.678, 23.692], [5.34, 4.722, 21.729], [5.342, 0.72, 23.31], [2.37, 6.343, 16.122], [3.821, 5.26, 17.22], [3.3, 5.876, 19.25], [3.59, 1.866, 23.736], [0.091, 3.306, 22.211], [1.641, 4.665, 19.578], [7.194, 6.967, 17.263], [1.838, 4.718, 21.728], [0.143, 8.618, 12.389], [3.592, 8.556, 22.208], [1.841, 2.191, 21.919], [5.341, 7.443, 21.925], [1.838, 9.966, 21.723], [5.002, 6.689, 19.874], [8.912, 9.54, 19.414], [0.088, 9.926, 23.676], [0.092, 7.118, 23.736], [10.076, 8.492, 15.589], [7.756, 5.145, 17.769], [0.091, 8.555, 22.206], [3.28, 3.336, 20.158], [7.091, 3.311, 22.213], [8.501, 5.224, 19.653], [7.092, 7.12, 23.739], [3.591, 3.307, 22.21], [0.25, 3.074, 19.896], [8.566, 9.439, 14.86], [0.092, 1.867, 23.735], [8.839, 5.972, 23.314], [5.343, 2.194, 21.924], [8.351, 0.955, 18.864], [5.261, 10.151, 19.566], [5.342, 5.971, 23.314], [8.841, 2.195, 21.922], [0.09, 4.676, 23.682], [4.613, 10.431, 15.026], [3.744, 2.302, 18.581], [5.104, 3.712, 17.747], [1.841, 7.44, 21.921], [0.511, 1.969, 16.45], [7.09, 8.56, 22.21], [1.335, 8.105, 12.788], [0.748, 3.276, 12.536], [7.739, 3.983, 14.926], [1.451, 7.044, 13.668], [3.363, 6.404, 14.25], [5.701, 3.71, 14.284], [8.794, 2.828, 17.156], [5.618, 1.577, 19.149], [8.364, 5.187, 15.251], [9.741, 5.002, 15.374], [2.38, 3.943, 17.805], [2.072, 0.857, 15.03], [1.801, 9.77, 19.6], [6.371, 3.395, 12.413], [6.328, 1.396, 16.514], [0.408, 6.691, 15.519], [1.761, 1.369, 16.245], [6.985, 6.478, 19.872], [4.096, 2.461, 14.431], [8.181, 8.671, 13.111]]}, "structure_after_r2SCAN": {"cell_angstrom": [10.5, 10.5, 29.0], "elements": "O Si O O O O O O O O O O O Si Si Si O O Si Si O O O O Si Si O Si Si O Si O Si O O O O Si O Si Si O O O Si O O O O O Si O O O O O O O Si O Si O Si O O Si Si Si Si O O O Hf O O Hf Hf O O O O O O O O O O O O Hf O O O Hf O Hf O O O O O O Hf O Hf O O Hf Hf Hf O O Hf O O O Hf Hf O O O O Hf O Hf Hf O Hf O Hf O Hf O O Hf Hf O O O Hf O O O Hf B B O O In In O O B O O O In O O In B O O O", "tags": "01100111000100001100110111110001100100111000001010010110000111100011001111121122222111212221111211212221112211212222112211212122112221122211121211111111111111111111", "positions_angstrom": [[9.02, 7.674, 6.143], [5.609, 9.981, 11.128], [2.485, 8.711, 12.476], [6.569, 7.898, 8.752], [5.704, 0.952, 7.794], [2.996, 0.676, 12.695], [4.077, 10.011, 10.6], [2.66, 1.898, 9.46], [7.184, 9.766, 6.205], [5.627, 4.313, 5.576], [6.888, 3.154, 7.461], [-0.34, 2.63, 13.342], [9.786, 10.264, 6.102], [10.114, 6.482, 6.481], [3.222, 9.884, 6.423], [6.782, 3.162, 5.833], [5.555, 8.462, 11.797], [7.522, 6.439, 15.159], [4.653, 4.762, 6.842], [9.652, 3.538, 6.117], [5.837, 6.114, 10.526], [0.937, 6.54, 10.696], [3.261, 10.345, 7.975], [5.88, 2.568, 9.834], [4.882, 6.992, 11.481], [2.304, 6.241, 9.867], [1.672, 10.158, 10.394], [9.121, 8.049, 12.063], [9.175, 4.836, 8.739], [6.327, 1.685, 5.342], [5.993, 0.391, 6.27], [6.817, 10.063, 10.063], [3.354, 1.155, 14.217], [0.166, 2.249, 5.976], [3.303, 5.57, 6.418], [0.569, 4.636, 12.522], [5.41, 5.811, 7.808], [2.508, 6.942, 6.835], [5.723, 0.898, 11.929], [5.478, 2.458, 11.404], [7.698, 8.878, 9.406], [2.224, 7.022, 8.427], [3.272, 8.268, 6.342], [9.987, 6.098, 8.073], [8.67, 9.215, 6.633], [1.891, 0.118, 5.801], [8.611, 8.251, 10.561], [4.352, 3.371, 7.679], [3.93, 3.008, 11.443], [10.084, 5.055, 5.67], [0.534, 0.724, 6.505], [9.78, 4.554, 10.22], [1.067, 7.062, 6.123], [1.316, 2.665, 11.542], [9.27, 6.428, 12.188], [8.748, 9.251, 8.255], [8.274, 3.358, 5.261], [9.363, 3.619, 7.7], [5.638, 2.512, 8.267], [3.483, 7.012, 10.66], [5.243, 10.081, 16.098], [4.655, 6.187, 12.879], [10.361, 5.533, 11.384], [4.597, 10.316, 5.702], [0.81, 0.624, 8.134], [6.348, 6.304, 9.008], [2.569, 3.076, 10.565], [2.775, 10.05, 11.58], [2.168, 0.381, 9.024], [7.698, 5.417, 9.003], [6.241, 8.888, 15.5], [2.468, 4.596, 9.895], [9.029, 2.566, 14.976], [2.038, 1.116, 17.169], [3.398, 8.18, 19.934], [1.283, 0.521, 23.183], [9.623, 1.788, 18.195], [10.014, 5.494, 19.275], [3.032, 6.92, 23.614], [3.032, 9.727, 23.555], [6.531, 9.729, 23.563], [6.534, 1.67, 23.613], [3.032, 4.478, 23.56], [6.942, 3.359, 19.655], [7.864, 8.46, 17.588], [2.832, 0.246, 19.458], [8.272, 4.524, 21.607], [8.461, 0.707, 14.855], [8.281, 7.245, 21.799], [8.282, 0.523, 23.185], [4.781, 9.772, 21.602], [4.688, 9.366, 17.457], [4.88, 6.502, 17.831], [6.452, 2.282, 17.951], [-0.498, 8.462, 19.983], [1.283, 5.772, 23.187], [6.44, 8.858, 19.924], [-0.335, -0.09, 18.394], [8.271, 9.773, 21.601], [4.533, 5.314, 15.391], [6.53, 4.48, 23.568], [4.781, 4.524, 21.606], [4.784, 0.522, 23.187], [2.109, 6.199, 16.076], [3.475, 5.043, 17.179], [2.911, 5.574, 19.174], [3.032, 1.668, 23.613], [-0.467, 3.108, 22.087], [1.168, 4.473, 19.455], [6.645, 7.052, 16.89], [1.28, 4.52, 21.605], [0.106, 8.684, 12.334], [3.034, 8.358, 22.084], [1.283, 1.993, 21.796], [4.782, 7.245, 21.802], [1.28, 9.768, 21.6], [4.589, 6.418, 19.842], [8.345, 9.443, 19.25], [-0.47, 9.727, 23.553], [-0.467, 6.92, 23.613], [9.901, 8.434, 15.512], [7.522, 5.503, 17.63], [-0.467, 8.357, 22.083], [2.75, 3.072, 20.045], [6.532, 3.113, 22.09], [8.014, 5.06, 19.494], [6.534, 6.921, 23.616], [3.033, 3.109, 22.087], [-0.241, 2.881, 19.731], [8.24, 9.276, 14.993], [-0.466, 1.668, 23.612], [8.281, 5.774, 23.19], [4.785, 1.995, 21.801], [7.877, 0.868, 18.794], [4.675, 9.812, 19.41], [4.783, 5.773, 23.191], [8.282, 1.997, 21.799], [-0.469, 4.478, 23.558], [4.069, 10.382, 14.996], [3.231, 2.063, 18.471], [4.65, 3.385, 17.587], [1.282, 7.242, 21.798], [0.068, 2.015, 16.276], [6.532, 8.362, 22.087], [1.267, 8.168, 12.784], [0.508, 3.246, 12.486], [7.434, 4.03, 14.799], [1.346, 7.093, 13.65], [3.244, 6.557, 14.297], [5.453, 4.089, 13.972], [8.264, 2.731, 17.03], [5.074, 1.236, 19.036], [8.116, 5.204, 15.108], [9.469, 4.958, 15.285], [1.951, 3.758, 17.674], [1.844, 1.4, 14.82], [1.216, 9.548, 19.451], [6.351, 3.429, 12.308], [6.018, 0.938, 16.474], [0.173, 6.604, 15.409], [1.354, 1.504, 16.074], [6.527, 6.194, 20.077], [4.182, 2.501, 14.343], [8.139, 8.717, 13.13]]}, "run_times": ["melt and quench of 2 cells with the learned potential PET-MAD, 64 runs (164 atoms): 2,041 to 6,182 s each on 4 vCPUs (AMD EPYC, Intel Xeon).", "r²SCAN relaxation, 128 runs (164 atoms): 115 to 1,090 s each on 16 vCPUs (AMD EPYC, Intel Xeon).", "HSE06 single point, 4 runs (164 atoms): 442 to 849 s each on 16 vCPUs (AMD EPYC, Intel Xeon)."]}